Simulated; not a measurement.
{"formula": "Y4SiPTe2", "space_group": "P2/m", "property": "plasma frequency and Fermi velocity", "method": {"name": "r²SCAN+rVV10", "program": "The DFT code and BoltzTraP2 26.3.1", "known_error": "In our tests on 28 metals, its plasma frequencies missed the measured ones by 13% in the median and were mostly too high, most of all in the magnets Fe and FeSn, at 1.7 and 2.6 times the measured."}, "notes": ["BoltzTraP2 interpolated the bands from 732 irreducible k-points. The sums over the Fermi surface are at 300 K, without spin–orbit coupling. The plasma frequency is Drude's, unscreened. All electrons are taken to have one mean free path λ, which isn't calculated. Correlations that make electrons heavier are left out."], "structure": {"cell": {"a": 7.217, "b": 4.167, "c": 7.437, "beta": 108.97}, "sites": [["Y", "2m", 0.2612, 0, 0.7856], ["Y", "2n", 0.2397, 0.5, 0.2172], ["Si", "1a", 0, 0, 0], ["P", "1e", 0.5, 0.5, 0], ["Te", "1f", 0, 0.5, 0.5], ["Te", "1g", 0.5, 0, 0.5]], "relaxed_in": "r²SCAN+rVV10", "starting_structure": "a calculated one from the Alexandria database"}, "values": {"plasma_frequency_eV": 3.41, "rms_fermi_velocity_1e5_m_per_s": 6.44, "resistivity_times_mean_free_path_1e-16_ohm_m2": 28.2, "lowest_plasma_frequency_eV": 2.83, "highest_plasma_frequency_eV": 3.7, "resistivity_times_mean_free_path_along_best_axis_1e-16_ohm_m2": 24.6, "resistivity_times_mean_free_path_along_worst_axis_1e-16_ohm_m2": 37.4}, "ground_state": {"method": "r²SCAN+rVV10", "program": "dft", "energy_above_hull_meV_per_atom": 1, "magnetic_order": "none"}, "notes_on_the_results": {"notes": ["The plasma frequency is 3.70 eV along b, 3.62 along a and 2.83 normal to the ab plane, with a root mean square of 3.41. On their own k-mesh, these sums have 0.28 states per eV and atom at the Fermi level.", "The resistivity times λ is 24.6 × 10⁻¹⁶ Ω m² along b, 25.6 at 2° from a and 37.4 at 2° from the normal to the ab plane, with a harmonic mean of 28.2."]}, "run_times": {"this_property": ["r²SCAN+rVV10 single point with band energies, 5 runs (8 atoms, 240 k-points): from 8 s (bands at 104 k-points) to 17 s (bands at 732 k-points) on 16 vCPUs (AMD EPYC), summing to 59 s.", "BoltzTraP2, band interpolation and Boltzmann transport, 3 runs (8 atoms, 2 bands): from 4 s (104 irreducible k-points) to 4 s (732 irreducible k-points) on 4 vCPUs (AMD EPYC), summing to 12 s.", "Together these used 17 vCPU-minutes."]}}